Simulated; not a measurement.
{"formula": "V3O7", "space_group": "C2/c", "property": "dielectric response", "method": {"name": "r²SCAN+U (U = 1 eV on V) finite displacements for the vibrations and the Born charges, by forces and Berry phases, and HSE06 perturbation theory for the electronic permittivity, at 0 K, in its magnetic order", "program": "dft", "known_error": "In our tests of this method on magnetic insulators in which HSE06 gave a value, most of them with a U, the electronic permittivity was typically 5% from the measured one (12 crystals, whose mean errors reached 10%), and the static one typically 7% (15, many measured at room temperature, whose mean errors reached 21%)."}, "notes": ["Perturbation theory here doesn't take r²SCAN with spin, so the electronic permittivity is HSE06's, on the same structure.", "The indices and the reflectance, at normal incidence, hold well below the gap and above the vibrations, and the polarisability is by Clausius and Mossotti's relation. A single permittivity is a mean over directions, and the single index and the reflectance follow from the mean electronic permittivity. The principal indices are listed lowest first, and the birefringence is their spread.", "Tensors have x along a and y in the plane of a and b, and a Born tensor is that of the atom at its site's listed position, with a row for each direction of the field. An element's sites are numbered in the structure's order.", "The listed frequencies are harmonic, at Γ and transverse, with each degenerate set given once. Stability away from Γ wasn't calculated.", "The remaining notes are on the crystal's structure and ground state.", "r²SCAN+U can choose the wrong magnetic order, or give one to a crystal that really has none.", "A U can give moments to a compound with one d electron that really has none, as it does the metal SrVO₃, and VO₂, whose ions really pair."], "caution": "Some of these results are doubtful; see the notes after them.", "values": {"static_permittivity": 15.4, "electronic_permittivity": 4.76, "ionic_permittivity": 10.6, "refractive_index": 2.18, "principal_refractive_indices": [2.102, 2.18, 2.258], "birefringence": 0.156, "reflectance_below_the_gap": 0.138, "electronic_polarisability_Å3_per_formula_unit": 16.2, "static_permittivity_tensor": [[11.3, 0, -0.1], [0, 21.3, 0], [-0.1, 0, 13.5]], "electronic_permittivity_tensor": [[4.46, 0, -0.11], [0, 5.1, 0], [-0.11, 0, 4.71]], "born_charges_e": [{"site": "V1", "mean": 5.65, "tensor": [[4.91, 0, 0.9], [0, 6.45, 0], [-0.41, 0, 5.58]]}, {"site": "V2", "mean": 5.1, "tensor": [[4.77, -0.05, 0.04], [0, 5.98, 0], [0.18, 0.03, 4.56]]}, {"site": "V3", "mean": 4.89, "tensor": [[4.01, 0.01, -0.11], [-0.05, 6.19, 0], [0.63, -0.07, 4.47]]}, {"site": "V4", "mean": 4.63, "tensor": [[3.78, 0.06, -1.45], [0, 5.51, -0.07], [-0.6, 0, 4.59]]}, {"site": "V5", "mean": 5.45, "tensor": [[4.97, -0.01, 0.68], [0.04, 6.32, -0.01], [-0.42, 0.03, 5.07]]}, {"site": "O1", "mean": -2.53, "tensor": [[-1.21, 0, -0.18], [0, -5.16, 0], [0.13, 0, -1.23]]}, {"site": "O2", "mean": -2.03, "tensor": [[-0.91, 0.02, -0.99], [0.01, -0.8, 0.08], [-0.82, 0.1, -4.38]]}, {"site": "O3", "mean": -2.62, "tensor": [[-1.32, -0.03, 0.81], [-0.02, -4.89, 0.03], [0.78, 0.04, -1.64]]}, {"site": "O4", "mean": -1.8, "tensor": [[-4.02, -0.09, 0.16], [-0.06, -0.87, -0.01], [0.02, 0, -0.49]]}, {"site": "O5", "mean": -1.01, "tensor": [[-1.7, -0.02, -0.61], [0, -0.61, 0.01], [-0.63, 0, -0.73]]}, {"site": "O6", "mean": -1.99, "tensor": [[-4.42, 0.14, -0.01], [0.09, -0.92, 0.01], [0.2, 0.01, -0.64]]}, {"site": "O7", "mean": -2.55, "tensor": [[-0.65, 0.02, 0.6], [0, -4.96, -0.01], [0.22, -0.04, -2.05]]}, {"site": "O8", "mean": -2.47, "tensor": [[-0.73, 0.01, 0.8], [-0.01, -4.51, -0.01], [0.33, -0.01, -2.16]]}, {"site": "O9", "mean": -2.51, "tensor": [[-1.19, -0.04, -0.12], [-0.02, -5.14, 0], [0.15, 0.02, -1.19]]}, {"site": "O10", "mean": -2.06, "tensor": [[-1.29, 0.01, -1.09], [-0.02, -0.93, 0.08], [-1.13, 0.19, -3.95]]}, {"site": "O11", "mean": -2.6, "tensor": [[-3.15, -0.18, 0.92], [-0.14, -1.01, -0.06], [1.23, -0.16, -3.64]]}], "infrared_active_frequencies_cm-1": [52, 66, 72, 81, 83, 85, 93, 107, 114, 119, 122, 140, 149, 159, 161, 166, 168, 170, 177, 194, 199, 212, 228, 233, 243, 243, 256, 259, 266, 268, 269, 275, 278, 278, 282, 287, 288, 289, 289, 293, 304, 311, 314, 319, 327, 330, 340, 340, 355, 371, 375, 393, 404, 404, 404, 407, 412, 436, 441, 461, 464, 467, 503, 514, 554, 559, 575, 596, 615, 633, 711, 712, 721, 758, 788, 799, 799, 854, 860, 888, 907, 911, 947, 960, 1023, 1081, 1087], "permittivity_that_each_adds": [0.0, 0.04, 0.0, 0.0, 0.0, 0.02, 0.0, 0.01, 0.29, 0.01, 0.05, 0.08, 0.02, 0.0, 0.06, 0.05, 0.02, 0.18, 0.0, 0.02, 0.02, 0.0, 0.12, 0.4, 0.6, 0.1, 0.48, 0.04, 0.05, 0.07, 0.1, 0.13, 0.07, 0.45, 0.0, 0.12, 0.03, 0.44, 0.04, 0.02, 0.0, 0.2, 0.06, 0.01, 0.52, 0.39, 0.08, 1.38, 0.02, 0.01, 0.0, 0.08, 0.0, 0.4, 0.04, 0.1, 0.13, 0.0, 0.08, 0.13, 0.0, 1.01, 0.0, 0.22, 0.0, 0.05, 0.0, 0.14, 0.17, 0.0, 0.0, 0.0, 0.24, 0.0, 0.14, 0.0, 0.34, 0.22, 0.0, 0.03, 0.0, 0.22, 0.0, 0.06, 0.0, 0.02, 0.0], "other_optical_frequencies_cm-1": [57, 60, 74, 79, 100, 108, 112, 121, 128, 134, 145, 147, 152, 157, 162, 164, 167, 173, 174, 181, 195, 198, 210, 219, 230, 231, 237, 241, 254, 257, 267, 267, 274, 277, 283, 287, 288, 291, 293, 294, 300, 302, 302, 308, 318, 318, 325, 330, 331, 333, 334, 349, 361, 372, 401, 405, 415, 425, 442, 454, 463, 465, 466, 489, 491, 527, 527, 556, 558, 612, 635, 671, 671, 711, 712, 788, 794, 798, 803, 807, 856, 865, 938, 938, 962, 963, 976, 1023, 1088, 1095], "highest_polar_longitudinal_frequency_cm-1": 1101}, "structure": {"cell": {"a": 22.075, "b": 3.654, "c": 18.294, "beta": 95.71}, "sites": [["V", "4e", 0, 0.1915, 0.25], ["V", "8f", 0.0315, 0.2514, 0.4445], ["V", "8f", 0.1614, 0.2544, 0.2542], ["V", "8f", 0.1702, 0.2454, 0.6241], ["V", "8f", 0.195, 0.186, 0.4404], ["O", "4e", 0, 0.7455, 0.25], ["O", "8f", 0.0026, 0.2481, 0.1405], ["O", "8f", 0.0238, 0.2501, 0.9744], ["O", "8f", 0.0891, 0.251, 0.2668], ["O", "8f", 0.1019, 0.2442, 0.5906], ["O", "8f", 0.1058, 0.2461, 0.4362], ["O", "8f", 0.1722, 0.2467, 0.7311], ["O", "8f", 0.183, 0.2536, 0.1529], ["O", "8f", 0.1929, 0.2603, 0.9396], ["O", "8f", 0.204, 0.2517, 0.3349], ["O", "8f", 0.2137, 0.2528, 0.5483]], "relaxed_in": "r²SCAN+U (U = 1 eV on V)", "starting_structure": "a calculated one from the Materials Project"}, "ground_state": {"method": "r²SCAN+U", "program": "dft", "energy_above_hull_meV_per_atom": 1, "magnetic_order": "ferromagnetic", "kind_of_order_is_decided_in_this_method": false}, "notes_on_the_results": {"notes": ["Those differ slightly, which adds to the error of any difference between the runs, and can by itself fail a check.", "Of the 10.6 that the ions add to the mean permittivity, 1.38 comes from the vibration at 340 cm⁻¹ (kinetic energy 74% O and 26% V) and 1.01 from that at 467 cm⁻¹ (87% O and 13% V). The lowest vibration that adds 0.1 or more is at 114 cm⁻¹ (62% V and 38% O), and adds 0.29. The polar vibrations' mean frequency, weighted by what each adds and taken over inverse squares, is 284 cm⁻¹. That leaves out those under 114 cm⁻¹, which together add only 0.08.", "The lowest optical vibration's kinetic energy is 56% V and 44% O, and the highest one's 75% O and 25% V.", "Where the gap without exact exchange is narrow or closed, as it is here, HSE06's electronic permittivity can be far off.", "The structure's symmetry forbids piezoelectricity.", "For comparison, the crystal was relaxed again and calculated wholly in PBEsol, with a U of 2.4 eV on V. Its volume there is the same. Its gap on the k-mesh is then 0.70 eV. That gives a mean electronic permittivity of 5.81 and a static one of 16.1, with the lowest vibration at 50 cm⁻¹. That relaxation, and any run in PBEsol with phonons or Berry phases, count in this record's times, but not in its values.", "The remaining notes are on the crystal's structure and ground state.", "The magnetic order is undecided, since the lowest states are too close to rank with confidence.", "The gap depends on the order: in r²SCAN+U and on the same k-points, another state, with opposed spins and no net moment, has a gap that is 0.07 eV wider."]}, "run_times": {"this_property": ["r²SCAN+U finite-difference Γ-point phonons with their ground state (60 atoms, 40 k-points, spin-polarised): 1.7 h on 16 vCPUs (AMD EPYC).", "r²SCAN+U single point with Berry-phase polarisation, 71 runs (60 atoms, 200 k-points, spin-polarised): 3.0 to 13 min each on 16 vCPUs (AMD EPYC), summing to 12 h.", "r²SCAN+U single point with Berry-phase polarisation, 17 runs (60 atoms, 200 k-points, spin-polarised): 5.2 to 7.0 min each on 32 vCPUs (AMD EPYC), summing to 1.7 h.", "r²SCAN+U single point with Berry-phase polarisation, 3 runs (60 atoms, 200 k-points, spin-polarised): 39 to 55 min each on 32 vCPUs (Intel Xeon), summing to 2.4 h.", "HSE06 single point (60 atoms, 12 k-points, spin-polarised): 36 min on 16 vCPUs (AMD EPYC).", "HSE06 DFPT permittivity and Born charges with their ground state (60 atoms, 12 k-points, further k-points of its own for the field's response, spin-polarised): 41 min on 32 vCPUs (AMD EPYC).", "PBEsol+U single point, 3 runs (60 atoms, spin-polarised): from 49 s (20 k-points) to 3.4 min (80 k-points) on 4 vCPUs (Intel Xeon 6975P-C), summing to 5.2 min.", "PBEsol+U single point (60 atoms, 80 k-points, spin-polarised): 68 s on 16 vCPUs (Intel Xeon).", "PBEsol+U search for the lowest filling of the orbitals (60 atoms, 5 k-points, spin-polarised, light settings): 1.8 min on 4 vCPUs (Intel Xeon).", "PBEsol+U relaxation (60 atoms, 40 k-points, spin-polarised, 7 steps): 94 s on 16 vCPUs (AMD EPYC).", "PBEsol+U single point with band energies, 2 runs (60 atoms, 80 k-points, spin-polarised): 75 s (bands at 31 k-points) and 84 s (bands at 73 k-points) on 16 vCPUs (AMD EPYC).", "PBEsol+U DFPT Γ-point phonons, permittivity and Born charges with their ground state (60 atoms, 80 k-points, further k-points of its own for the field's response, spin-polarised): 74 min on 16 vCPUs (AMD EPYC).", "Together these used 399 vCPU-hours."]}}